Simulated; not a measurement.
{"formula": "Y2AuAl2", "space_group": "P4/mbm", "property": "Bader charges", "method": {"name": "r²SCAN, with Bader's analysis of the density", "program": "our DFT code", "known_error": "In our tests on over 100 crystals, our DFT code's and VASP's mean charges of an element differed by 0.01 e in the median, and by about 0.3 e at most, in perchlorates, where our DFT code's match a calculation with all the electrons."}, "notes": ["A Bader charge is not an oxidation state: in a salt it's usually smaller, and in an alloy it also counts how the atoms share the space.", "Our own script averages the atoms' charges, and gives any maximum of the density on a bond between two like atoms of a non-metal or metalloid to those atoms.", "Electrons between the atoms, as in an electride, count as an atom's unless the density has a maximum there.", "The values leave out spin–orbit coupling."], "structure": {"cell": {"a": 6.858, "c": 4.685}, "sites": [["Y", "4g", 0.1701, 0.6701, 0], ["Au", "2b", 0, 0, 0.5], ["Al", "4h", 0.3643, 0.8643, 0.5]], "relaxed_in": "r²SCAN", "starting_structure": "a calculated one from the Alexandria database"}, "values": {"mean_charges_e": {"Y": 1.48, "Au": -2.57, "Al": -0.19}, "mean_basin_volumes_Å3": {"Y": 17.4, "Au": 36.4, "Al": 19.5}}, "ground_state": {"method": "r²SCAN", "program": "our DFT code", "energy_above_hull_meV_per_atom": 85, "magnetic_order": "none"}, "notes_on_the_results": {"notes": ["The remaining notes are on the crystal's structure and ground state.", "Another structure of this formula, one from Alexandria in space group C2/m, lies 61 meV per atom below the crystal."]}, "run_times": {"this_property": ["Our DFT code, r²SCAN single point with Bader charges (10 atoms, 400 k-points): 29 s on 4 vCPUs (Intel Xeon)."]}}